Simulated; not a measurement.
{"formula": "Y6InSe5", "space_group": "C2/m", "property": "plasma frequency and Fermi velocity", "method": {"name": "r²SCAN+rVV10", "program": "The DFT code and BoltzTraP2 26.3.1", "known_error": "In our tests on 28 metals, its plasma frequencies missed the measured ones by 13% in the median and were mostly too high, most of all in the magnets Fe and FeSn, at 1.7 and 2.6 times the measured."}, "notes": ["BoltzTraP2 interpolated the bands from 1550 irreducible k-points. The sums over the Fermi surface are at 300 K, without spin–orbit coupling. The plasma frequency is Drude's, unscreened. All electrons are taken to have one mean free path λ, which isn't calculated. Correlations that make electrons heavier are left out."], "values": {"plasma_frequency_eV": 3.96, "rms_fermi_velocity_1e5_m_per_s": 6.38, "resistivity_times_mean_free_path_1e-16_ohm_m2": 20.7, "lowest_plasma_frequency_eV": 3.74, "highest_plasma_frequency_eV": 4.12, "resistivity_times_mean_free_path_along_best_axis_1e-16_ohm_m2": 19.6, "resistivity_times_mean_free_path_along_worst_axis_1e-16_ohm_m2": 22.3}, "structure": {"cell": {"a": 7.149, "b": 12.354, "c": 7.124, "beta": 109.4}, "sites": [["Y", "4i", 0.2525, 0, 0.7496], ["Y", "8j", 0.2489, 0.3318, 0.749], ["In", "2a", 0, 0, 0], ["Se", "2d", 0, 0.5, 0.5], ["Se", "4g", 0, 0.3335, 0], ["Se", "4h", 0, 0.1667, 0.5]], "relaxed_in": "r²SCAN+rVV10", "starting_structure": "a calculated one from the Alexandria database"}, "ground_state": {"method": "r²SCAN+rVV10", "program": "dft", "energy_above_hull_meV_per_atom": 4, "magnetic_order": "none"}, "notes_on_the_results": {"notes": ["The plasma frequency is 4.12 eV at 2° from the normal to the ab plane, 4.00 at 2° from a and 3.74 along b, with a root mean square of 3.96. On their own k-mesh, these sums have 0.36 states per eV and atom at the Fermi level.", "The resistivity times λ is 19.6 × 10⁻¹⁶ Ω m² at 2° from the normal to the ab plane, 20.3 at 2° from a and 22.3 along b, with a harmonic mean of 20.7."]}, "run_times": {"this_property": ["r²SCAN+rVV10 single point with band energies, 7 runs (12 atoms, 180 k-points): from 15 s (bands at 88 k-points) to 2.3 min (bands at 1,550 k-points) on 16 vCPUs, summing to 4.9 min.", "BoltzTraP2, band interpolation and Boltzmann transport, 4 runs (12 atoms, 5 bands): from 4 s (88 irreducible k-points) to 14 s (1,550 irreducible k-points) on 4 vCPUs (AMD EPYC), summing to 29 s.", "Together these used 81 vCPU-minutes."]}}